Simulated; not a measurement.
{"formula": "CaPt2In7", "space_group": "I4/mmm", "property": "electric field gradients and quadrupole couplings", "method": {"name": "r²SCAN", "program": "dft", "known_error": "These runs use's own PAW data, which differ from the ground state's."}, "notes": ["The gradients are for atoms at rest. Vzz is the tensor's principal value of largest size. A coupling is the size of eQVzz/h, for the isotope's tabulated quadrupole moment Q (Stone, IAEA, INDC(NDS)-0833, 2021). A site's number counts its element's sites in the structure's order.", "Spin–orbit coupling is left out, which can move the gradients at and beside Pt and In. In our tests it moved some heavy elements' by next to nothing, and Bi's in Bi₂Se₃ by over half.", "At Ca, In1 and In3, a coarser mesh of k-points may change the gradient by up to a quarter, or by 0.04 × 10²¹ V/m² where it is small.", "We haven't compared a gradient at Pt with measurement, so the known error doesn't cover it."], "caution": "Some of these results are doubtful; see the notes after them.", "structure": {"cell": {"a": 4.54, "c": 23.004}, "sites": [["Ca", "2a", 0, 0, 0], ["Pt", "4e", 0, 0, 0.3184], ["In", "2b", 0, 0, 0.5], ["In", "4d", 0, 0.5, 0.25], ["In", "8g", 0, 0.5, 0.11]], "relaxed_in": "r²SCAN", "starting_structure": "a calculated one from the Alexandria database"}, "values": {"sites": {"Ca": {"Vzz_1e21_V_per_m2": -0.18, "asymmetry": 0.0, "isotope": "43Ca", "quadrupole_coupling_size_MHz": 0.174, "highest_NQR_line_MHz": 0.037}, "Pt": {"Vzz_1e21_V_per_m2": 1.95, "asymmetry": 0.0, "Vzz_axis": "along c"}, "In1": {"Vzz_1e21_V_per_m2": 13.2, "asymmetry": 0.0, "isotope": "115In", "quadrupole_coupling_size_MHz": 247, "highest_NQR_line_MHz": 41.2}, "In2": {"Vzz_1e21_V_per_m2": null}, "In3": {"Vzz_1e21_V_per_m2": 9.67, "asymmetry": 0.3, "isotope": "115In", "quadrupole_coupling_size_MHz": 180, "highest_NQR_line_MHz": 29.8}}}, "ground_state": {"method": "r²SCAN", "program": "dft", "energy_above_hull_meV_per_atom": 67, "magnetic_order": "none"}, "notes_on_the_results": {"notes": ["In 10²¹ V/m², Vzz comes out as −0.16 (asymmetry 0.00) at In2. That isn't given as a value, since it changes much with the k-points.", "At Pt, a coarser mesh of k-points changes the gradient by 16%.", "By Löwdin's projections in the DFT code, Pt's d orbitals hold 9.12 electrons, and dxy + dx²−y² − (dxz + dyz)/2 − dz² is −0.01, with z along the axis of Vzz. These counts move charge from anions to cations, so they compare only between sites with like neighbours, and to about 0.03 electron. A positive imbalance makes Vzz more positive, but uneven p orbitals, which aren't counted, often outweigh it.", "The gradient at Pt is what is left of large parts that cancel."]}, "run_times": {"this_property": ["r²SCAN single point with electric field gradients (10 atoms, 1,944 k-points): 96 s on 4 vCPUs (Intel Xeon).", "r²SCAN single point with electric field gradients on a coarser k-mesh as a check (10 atoms, 800 k-points): 28 s on 4 vCPUs (Intel Xeon).", "r²SCAN single point (10 atoms, 512 k-points): 49 s on 4 vCPUs (Intel Xeon).", "Together these used 12 vCPU-minutes."]}}